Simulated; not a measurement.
{"formula": "Y2Cr2O7", "space_group": "I4_1/a", "property": "dielectric response", "method": {"name": "r²SCAN+U (U = 1 eV on Cr) finite displacements for the vibrations and the Born charges, by forces and Berry phases, and HSE06 perturbation theory for the electronic permittivity, at 0 K, in its magnetic order and averaged over that order's domains", "program": "dft", "known_error": "In our tests of this method on magnetic insulators in which HSE06 gave a value, most of them with a U, the electronic permittivity was typically 5% from the measured one (12 crystals, whose mean errors reached 10%), and the static one typically 7% (15, many measured at room temperature, whose mean errors reached 21%)."}, "notes": ["Those differ slightly, which adds to the error of any difference between the runs, and can by itself fail a check.", "Perturbation theory here doesn't take r²SCAN with spin, so the electronic permittivity is HSE06's, on the same structure.", "The indices and the reflectance, at normal incidence, hold well below the gap and above the vibrations, and the polarisability is by Clausius and Mossotti's relation. A single permittivity is a mean over directions, and the single index and the reflectance follow from the mean electronic permittivity. The principal indices are listed lowest first, and the birefringence is their spread.", "Tensors have x along a and y in the plane of a and b, and a Born tensor is that of the atom at its site's listed position, with a row for each direction of the field. An element's sites are numbered in the structure's order.", "The listed frequencies are harmonic, at Γ and transverse, with each degenerate set given once. Stability away from Γ wasn't calculated.", "The remaining notes are on the crystal's structure and ground state.", "r²SCAN+U can choose the wrong magnetic order, or give one to a crystal that really has none."], "caution": "Some of these results are doubtful; see the notes after them.", "values": {"static_permittivity": 43.3, "electronic_permittivity": 5.89, "ionic_permittivity": 37.4, "refractive_index": 2.43, "principal_refractive_indices": [2.424, 2.428, 2.428], "birefringence": 0.005, "reflectance_below_the_gap": 0.173, "electronic_polarisability_Å3_per_formula_unit": 18.2, "static_permittivity_tensor": [[44.6, 0, 0], [0, 44.6, 0], [0, 0, 40.7]], "electronic_permittivity_tensor": [[5.9, 0, 0], [0, 5.9, 0], [0, 0, 5.87]], "born_charges_e": [{"site": "Y", "mean": 3.96, "tensor": [[3.96, 0.11, -0.42], [-0.54, 3.96, -0.01], [0.65, 0.02, 3.96]]}, {"site": "Cr", "mean": 5.84, "tensor": [[5.76, -0.72, -0.91], [-0.36, 6.09, -0.77], [-1.34, -0.64, 5.66]]}, {"site": "O1", "mean": -2.71, "tensor": [[-2.72, -0.11, 0], [0.11, -2.72, 0], [0, 0, -2.69]]}, {"site": "O2", "mean": -2.91, "tensor": [[-1.77, 0.24, 0], [-0.46, -4.78, 0], [0, 0, -2.18]]}, {"site": "O3", "mean": -2.76, "tensor": [[-2.36, -0.7, -0.8], [-0.27, -2.89, -1.2], [-0.44, -1.32, -3.04]]}], "infrared_active_frequencies_cm-1": [30, 95, 95, 125, 129, 183, 187, 241, 279, 298, 309, 352, 363, 399, 403, 481, 486, 490, 548, 556, 606], "permittivity_that_each_adds": [3.22, 3.98, 2.21, 9.75, 2.75, 0.4, 0.82, 0.89, 3.11, 0.31, 0.2, 0.21, 0.09, 2.75, 5.94, 0.03, 0.0, 0.01, 0.4, 0.3, 0.03], "other_optical_frequencies_cm-1": [55, 97, 176, 251, 264, 267, 295, 300, 306, 318, 334, 367, 396, 442, 444, 469, 483, 511, 516, 570, 597, 597, 604, 708, 710], "highest_polar_longitudinal_frequency_cm-1": 748}, "structure": {"origin_choice": 2, "cell": {"a": 7.036, "c": 9.936}, "sites": [["Y", "8c", 0, 0, 0], ["Cr", "8d", 0, 0, 0.5], ["O", "4a", 0, 0.25, 0.125], ["O", "8e", 0, 0.25, 0.422], ["O", "16f", 0.2021, 0.0471, 0.6306]], "relaxed_in": "r²SCAN+U (U = 1 eV on Cr)", "starting_structure": "a calculated one from the Materials Project"}, "ground_state": {"method": "r²SCAN+U", "program": "dft", "energy_above_hull_meV_per_atom": 38, "magnetic_order": "ferromagnetic"}, "notes_on_the_results": {"notes": ["Of the 37.4 that the ions add to the mean permittivity, 9.75 comes from the vibration at 125 cm⁻¹ (kinetic energy 43% Y, 38% Cr and 19% O), 5.94 from that at 403 cm⁻¹ (58% O and 37% Cr) and 3.98 from that at 95 cm⁻¹ (88% Y). The lowest vibration that adds 0.1 or more is at 30 cm⁻¹ (75% Y and 21% Cr), and adds 3.22. The polar vibrations' mean frequency, weighted by what each adds and taken over inverse squares, is 85 cm⁻¹.", "The lowest optical vibration's kinetic energy is 75% Y and 21% Cr, and the highest one's 100% O.", "Where the gap without exact exchange is narrow or closed, as it is here, HSE06's electronic permittivity can be far off.", "The structure's symmetry forbids piezoelectricity.", "For comparison, the crystal was relaxed again and calculated wholly in PBEsol, with a U of 2.8 eV on Cr. Its volume there is 1.2% smaller. Its gap on the k-mesh is then 0.30 eV. That gives a mean electronic permittivity of 10.57 and a static one of 39.9, with the lowest vibration at 40 cm⁻¹. That relaxation, and any run in PBEsol with phonons or Berry phases, count in this record's times, but not in its values.", "The remaining notes are on the crystal's structure and ground state.", "The crystal's relaxation began in space group P-1 with 22 atoms in the primitive cell, and ended within 0.03 Å of the higher symmetry of space group I4_1/a.", "Learned potentials relaxed some other structures of this formula and put them higher, and DFT didn't calculate them, so one may still be lower.", "In our tests on oxides of tetravalent or pentavalent Cr, so narrow a gap in r²SCAN with a U was typically a quarter of HSE06's. So it may be several times too narrow, though the only one that we could set against measurement was too wide."]}, "run_times": {"this_property": ["r²SCAN+U finite-difference Γ-point phonons with their ground state (22 atoms, 210 k-points, spin-polarised): 90 min on 16 vCPUs (AMD EPYC).", "r²SCAN+U single point with Berry-phase polarisation, 44 runs (22 atoms, 6×6×6 k-mesh, spin-polarised): 2.5 to 5.8 min each on 16 vCPUs, summing to 2.9 h.", "r²SCAN+U single point with Berry-phase polarisation, 23 runs (22 atoms, 6×6×6 k-mesh, spin-polarised): 32 to 42 s each on one H100 GPU, summing to 13 min.", "HSE06 single point (22 atoms, 3×3×3 k-mesh, spin-polarised): 16 min on 16 vCPUs (AMD EPYC).", "HSE06 DFPT permittivity and Born charges with their ground state (22 atoms, 3×3×3 k-mesh, spin-polarised): 46 min on 32 vCPUs (AMD EPYC).", "PBEsol+U single point (22 atoms, 48 k-points, spin-polarised): 12 s on 16 vCPUs (Intel Xeon).", "PBEsol+U single point, 8 runs (22 atoms, spin-polarised): from 9 s (3×3×3 k-mesh, light settings) to 2.5 min (192 k-points) on 4 vCPUs, summing to 5.1 min.", "PBEsol+U search for the lowest filling of the orbitals, 2 runs (22 atoms, 12 k-points, spin-polarised, light settings): 20 to 53 s each on 4 vCPUs (Intel Xeon).", "PBEsol+U single point, 2 runs (22 atoms, spin-polarised): 35 s (3×3×3 k-mesh, light settings) and 86 s (48 k-points) on 4 vCPUs (Intel Xeon).", "PBEsol+U relaxation (22 atoms, 4×4×4 k-mesh, spin-polarised, 7 steps): 88 s on 4 vCPUs (Intel Xeon Platinum 8488C).", "PBEsol+U relaxation (22 atoms, 210 k-points, spin-polarised, 2 steps): 4 s on one H100 GPU.", "PBEsol+U single point with band energies (22 atoms, 210 k-points, bands at 261 k-points, spin-polarised): 40 s on 16 vCPUs (AMD EPYC).", "PBEsol+U single point with band energies (22 atoms, 210 k-points, bands at 97 k-points, spin-polarised): 68 s on 4 vCPUs (AMD EPYC 9R45).", "PBEsol+U DFPT Γ-point phonons, permittivity and Born charges with their ground state (22 atoms, 210 k-points, 480-point k-mesh for the field's response in a reduced basis, spin-polarised): 2.4 h on 32 vCPUs (AMD EPYC).", "Together these used 178 vCPU-hours and 13 min of an H100."]}}